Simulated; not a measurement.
{"material": "amorphous SiO₂/largely crystalline HfO₂ with an oxide layer of 50% Eu and 50% Zr", "family": "dipole layers between amorphous silica and largely crystalline hafnia", "design": {"dopant": "Zr", "codopant": "Eu", "share": 50}, "added_cations_1e14_per_cm2": {"Eu": 3.63, "Zr": 3.63}, "method": "Learned potentials made this structure. NEP89 quenched the two films, and PET-MAD relaxed them, and then, with every mass set to 25 u, melted the middle of the stack at 5000 K, held it at 3200 K for 4.5 ps, cooled it to 1400 K in 9 ps and then to 100 K, and relaxed it. r²SCAN in VASP at 420 eV (PAW, Γ point, dipole correction) then relaxed it for up to 12 steps, towards 0.12 eV/Å. Atoms tagged 0 stayed where the potentials put them, and those tagged 2 moved as one body. A threshold shift is the vacuum step of a blank, which is the same stack with a layer of HfO₂, less this stack's. The learned potential is poor for open 4f shells, so it melted Y in place of Eu, and only the DFT relaxation tells the two apart. There Eu is trivalent, with its 4f electrons held in the core, so their levels are left out of the gap. Our DFT code has no PAW file of Eu, Gd or Yb with 4f in the core, so VASP calculated these cells. The undoped ones are our DFT code's.", "check_against_measurements": "This method missed its check: for six elements, differences between mean shifts were 0.32 V off, where 0.25 was allowed and predicting no change gives 0.44. That supports a large change's direction, and not its size. The other quantities are unchecked. No measured shift was compared for Eu. No measured shift was compared for Zr.", "limits": "There is no silicon channel, gate metal or fixed charge, and the layer was put at the interface by hand. The potentials have no explicit long-range electrostatics. PET-MAD's energies favour large dipoles more than r²SCAN's do, so it probably exaggerates differences between layers. The slab's free faces can set its gap. The melt's height is fixed by an assumed volume for each oxide, which the added thickness mostly repeats.", "note": "This is one small glass. Its step scatters from glass to glass by 0.6 to 1.2 V, depending on the layer, so only the mean of many is a prediction. A state's shares are of its weight inside VASP's PAW spheres, and another division would give other shares.", "zero_of_the_shifts": "The blank only adds HfO₂ to HfO₂, which should shift nothing, yet its vacuum step lies 0.26 ± 0.05 V from that of the stack with no layer, for an unknown cause. So the zero of these shifts is unsure by about that much, and those from the blank were mostly more negative than the measured ones.", "threshold_shift_of_all_cells_V": {"mean": -0.274, "standard_error": 0.07, "cells": 127, "mean_from_the_stack_with_no_layer": -0.013}, "r2SCAN": {"vacuum_step_hafnia_less_silica_eV": -1.484, "slab_gap_eV": 4.358, "highest_filled_state_shares": {"Si": 0.01, "O": 0.93, "Hf": 0.0, "Eu": 0.05, "Zr": 0.02}, "lowest_empty_state_shares": {"Si": 0.0, "O": 0.15, "Hf": 0.84, "Eu": 0.01, "Zr": 0.0}, "threshold_shift_V": 0.065, "largest_force_left_eV_per_angstrom": 0.154, "dopants": {"Eu": {"effective_coordination_number": 6.18, "oxygen_bond_angstrom": 2.352, "share_of_its_oxygens_on_Si": 0.48, "share_of_its_oxygens_on_Hf": 0.62}, "Zr": {"effective_coordination_number": 4.18, "oxygen_bond_angstrom": 1.992, "share_of_its_oxygens_on_Si": 0.62, "share_of_its_oxygens_on_Hf": 0.25}}, "Si_O_Si_bridges": 39, "oxygens_on_one_Si": 18, "O_O_bonds": 0}, "structure_from_the_learned_potentials": {"cell_angstrom": [10.5, 10.5, 29.0], "elements": "Si O O Si Si Si Si O O Si Si O Si O O O O O O Si O O Si O O O O Si O Si O Si O O O O O O Si O O O Si O Si O Si Si O Si O Si Si O O Si O O O O O O O Si O Si O O O O O O O O O Hf Hf Hf O O O Hf O Hf O Hf O Hf Hf Hf O O O Hf O O Hf Hf O O Hf Hf O O O Hf O O Hf O O Hf O O O O O Hf Hf O O Hf O O Hf O O Hf Hf O O O O O O O O O O O Hf O O O O O O O O Eu O O O O Eu Zr Zr Zr O O O O Eu Eu O Zr", "tags": "0001100000110101011101100110010111110111010011111000110111100100101010101212122222122221221121121121212111221112112121221122122221112112112111221111111111111111111111", "positions_angstrom": [[0.76, 0.581, 5.766], [4.452, 4.374, 7.932], [8.65, 3.185, 6.655], [5.559, 2.334, 14.625], [9.822, 3.723, 10.317], [4.683, 7.5, 6.466], [5.706, 1.906, 5.859], [0.191, 9.733, 6.473], [2.17, 0.05, 5.114], [8.631, 1.666, 6.066], [6.47, 6.745, 10.596], [7.489, 7.694, 11.435], [9.533, 9.768, 7.615], [2.553, 4.761, 12.77], [4.379, 6.017, 5.853], [9.543, 2.166, 9.982], [1.183, 1.844, 6.691], [10.129, 10.079, 9.072], [8.872, 4.276, 11.549], [0.134, 2.416, 14.656], [5.341, 3.475, 5.594], [5.35, 9.832, 9.072], [9.251, 4.908, 13.025], [3.704, 10.429, 7.369], [3.813, 7.754, 7.821], [2.526, 10.25, 12.673], [0.832, 3.974, 10.857], [9.352, 4.511, 7.259], [2.787, 3.875, 5.955], [2.305, 3.804, 11.516], [4.206, 8.718, 5.475], [2.181, 6.637, 16.146], [8.496, 0.088, 11.061], [9.524, 4.93, 16.708], [9.524, 1.613, 15.574], [6.932, 9.88, 13.787], [7.197, 1.58, 5.316], [8.115, 5.608, 14.028], [3.592, 3.417, 8.995], [5.056, 7.438, 10.162], [8.646, 0.603, 7.308], [4.44, 3.533, 14.877], [1.56, 3.396, 6.903], [2.054, 3.38, 8.448], [4.322, 8.511, 9.232], [2.432, 2.274, 12.027], [3.302, 9.09, 11.837], [1.559, 0.974, 12.351], [3.162, 9.147, 10.2], [7.62, 7.162, 7.614], [9.89, 1.242, 5.073], [4.726, 0.668, 8.399], [5.31, 10.005, 13.774], [2.176, 1.598, 20.232], [8.622, 8.436, 7.611], [9.795, 0.61, 10.281], [7.198, 6.628, 9.106], [4.04, 1.847, 9.301], [6.716, 3.263, 13.928], [9.582, 4.357, 8.855], [0.354, 4.46, 6.624], [0.645, 0.514, 11.14], [4.675, 0.869, 5.139], [4.265, 4.461, 6.308], [2.078, 5.23, 16.962], [3.661, 10.243, 5.744], [3.487, 4.107, 10.442], [8.454, 5.859, 7.03], [4.84, 9.32, 12.348], [5.608, 1.663, 7.476], [9.746, 3.613, 13.98], [6.298, 7.531, 6.727], [2.195, 5.217, 19.663], [6.49, 1.562, 23.925], [7.465, 5.123, 19.882], [5.052, 1.561, 22.399], [3.097, 3.343, 16.418], [10.307, 5.056, 22.395], [6.164, 10.31, 22.112], [8.935, 5.055, 23.863], [3.638, 6.816, 21.92], [10.302, 1.56, 22.396], [10.402, 5.983, 12.789], [5.05, 8.562, 22.405], [3.636, 10.314, 21.917], [7.637, 10.309, 23.497], [8.896, 3.301, 21.912], [3.452, 6.785, 19.816], [7.64, 6.808, 23.497], [7.641, 3.306, 23.495], [1.99, 10.444, 18.349], [6.074, 5.587, 11.653], [3.679, 8.566, 23.877], [0.501, 4.827, 18.286], [7.211, 3.363, 18.056], [8.89, 6.811, 21.912], [3.392, 10.328, 19.844], [8.518, 10.313, 19.785], [1.238, 8.561, 23.924], [10.0, 5.051, 20.149], [2.387, 6.811, 23.502], [8.457, 3.262, 19.802], [6.173, 3.309, 22.104], [9.939, 1.5, 20.347], [9.943, 10.375, 18.302], [3.361, 3.375, 19.794], [0.924, 3.308, 22.104], [6.496, 5.057, 23.925], [0.729, 1.51, 18.832], [0.896, 9.602, 16.194], [7.494, 8.484, 20.133], [2.389, 3.308, 23.498], [6.344, 1.838, 15.963], [2.232, 8.439, 19.836], [0.916, 6.81, 22.111], [1.384, 2.966, 15.457], [0.914, 10.312, 22.111], [8.781, 6.83, 19.784], [2.385, 10.312, 23.501], [8.931, 8.56, 23.867], [4.784, 8.583, 20.312], [6.082, 8.523, 18.69], [3.68, 1.561, 23.873], [3.645, 3.307, 21.916], [6.098, 5.127, 18.345], [6.165, 6.811, 22.113], [1.244, 5.058, 23.924], [10.301, 8.561, 22.397], [5.056, 5.058, 22.4], [2.397, 7.794, 17.28], [6.691, 5.337, 16.214], [10.038, 8.572, 20.186], [8.887, 10.311, 21.91], [4.861, 6.822, 18.333], [4.653, 1.59, 20.062], [6.491, 8.56, 23.927], [1.902, 3.116, 18.239], [7.176, 10.138, 18.196], [1.238, 1.564, 23.926], [4.581, 9.926, 18.188], [0.759, 8.714, 18.397], [7.439, 1.548, 19.916], [3.684, 5.059, 23.869], [8.93, 1.555, 23.87], [0.815, 6.843, 15.278], [7.478, 6.926, 18.07], [3.673, 1.514, 16.685], [9.897, 3.07, 18.374], [8.628, 8.46, 16.067], [3.143, 9.932, 16.388], [3.275, 6.418, 14.959], [10.265, 6.877, 18.237], [4.75, 5.02, 20.256], [2.62, 7.727, 12.298], [5.801, 5.221, 13.748], [8.161, 9.226, 12.399], [8.459, 6.5, 16.178], [9.704, 9.939, 15.379], [0.605, 1.248, 13.64], [4.502, 3.731, 18.042], [4.962, 1.115, 13.762], [4.615, 9.293, 15.011], [8.016, 3.352, 15.906], [5.857, 1.462, 18.102], [9.747, 9.225, 13.547], [1.729, 6.441, 13.435]]}, "structure_after_r2SCAN": {"cell_angstrom": [10.5, 10.5, 29.0], "elements": "Si O O Si Si Si Si O O Si Si O Si O O O O O O Si O O Si O O O O Si O Si O Si O O O O O O Si O O O Si O Si O Si Si O Si O Si Si O O Si O O O O O O O Si O Si O O O O O O O O O Hf Hf Hf O O O Hf O Hf O Hf O Hf Hf Hf O O O Hf O O Hf Hf O O Hf Hf O O O Hf O O Hf O O Hf O O O O O Hf Hf O O Hf O O Hf O O Hf Hf O O O O O O O O O O O Hf O O O O O O O O Eu O O O O Eu Zr Zr Zr O O O O Eu Eu O Zr", "tags": "0001100000110101011101100110010111110111010011111000110111100100101010101212122222122221221121121121212111221112112121221122122221112112112111221111111111111111111111", "positions_angstrom": [[0.76, 0.581, 5.766], [4.452, 4.374, 7.932], [8.65, 3.185, 6.655], [5.53, 2.2, 14.47], [9.88, 3.696, 10.291], [4.683, 7.5, 6.466], [5.706, 1.906, 5.859], [0.191, 9.733, 6.473], [2.17, 0.05, 5.114], [8.631, 1.666, 6.066], [6.479, 6.706, 10.575], [7.552, 7.628, 11.385], [9.533, 9.768, 7.615], [2.64, 4.705, 12.788], [4.379, 6.017, 5.853], [9.706, 2.131, 9.934], [1.183, 1.844, 6.691], [10.167, 10.03, 9.054], [8.876, 4.215, 11.491], [0.116, 2.263, 14.523], [5.341, 3.475, 5.594], [5.352, 9.831, 9.07], [9.235, 4.813, 12.978], [3.704, 10.429, 7.369], [3.813, 7.754, 7.821], [2.644, 10.192, 12.68], [0.873, 3.965, 10.888], [9.352, 4.511, 7.259], [2.787, 3.875, 5.955], [2.357, 3.768, 11.515], [4.206, 8.718, 5.475], [2.255, 6.464, 16.098], [8.66, 0.106, 11.099], [9.482, 4.849, 16.586], [9.521, 1.436, 15.432], [7.077, 9.82, 13.695], [7.197, 1.58, 5.316], [8.108, 5.468, 14.004], [3.598, 3.414, 8.987], [5.085, 7.43, 10.139], [8.646, 0.603, 7.308], [4.352, 3.324, 14.767], [1.56, 3.396, 6.903], [2.054, 3.38, 8.448], [4.338, 8.5, 9.222], [2.518, 2.236, 12.006], [3.386, 9.009, 11.832], [1.679, 0.903, 12.28], [3.18, 9.106, 10.21], [7.62, 7.162, 7.614], [9.89, 1.242, 5.073], [4.726, 0.668, 8.399], [5.446, 9.877, 13.712], [2.056, 1.436, 20.087], [8.622, 8.436, 7.611], [9.939, 0.582, 10.256], [7.197, 6.6, 9.087], [4.034, 1.845, 9.294], [6.634, 3.19, 13.792], [9.582, 4.357, 8.855], [0.354, 4.46, 6.624], [0.843, 0.433, 11.017], [4.675, 0.869, 5.139], [4.265, 4.461, 6.308], [2.046, 5.035, 16.832], [3.661, 10.243, 5.744], [3.511, 4.111, 10.432], [8.454, 5.859, 7.03], [4.938, 9.161, 12.318], [5.608, 1.663, 7.476], [9.738, 3.48, 13.871], [6.298, 7.531, 6.727], [2.095, 5.07, 19.5], [6.327, 1.397, 23.761], [7.362, 4.967, 19.754], [4.889, 1.396, 22.235], [3.045, 3.16, 16.318], [10.144, 4.892, 22.231], [6.001, 10.145, 21.948], [8.772, 4.89, 23.699], [3.475, 6.652, 21.756], [10.139, 1.396, 22.232], [10.395, 5.897, 12.756], [4.886, 8.398, 22.241], [3.473, 10.149, 21.752], [7.474, 10.145, 23.333], [8.733, 3.136, 21.748], [3.333, 6.648, 19.643], [7.477, 6.644, 23.333], [7.478, 3.141, 23.331], [1.9, 10.283, 18.217], [6.055, 5.568, 11.631], [3.516, 8.401, 23.713], [0.427, 4.672, 18.15], [7.145, 3.236, 17.925], [8.727, 6.646, 21.748], [3.278, 10.17, 19.701], [8.42, 10.144, 19.629], [1.075, 8.396, 23.76], [9.883, 4.867, 19.995], [2.224, 6.646, 23.337], [8.37, 3.108, 19.637], [6.01, 3.144, 21.94], [9.827, 1.345, 20.185], [9.857, 10.213, 18.156], [3.251, 3.216, 19.654], [0.761, 3.144, 21.94], [6.333, 4.892, 23.761], [0.637, 1.348, 18.691], [0.83, 9.344, 16.14], [7.384, 8.311, 20.006], [2.226, 3.144, 23.334], [6.309, 1.681, 15.797], [2.115, 8.306, 19.749], [0.753, 6.646, 21.947], [1.346, 2.809, 15.352], [0.751, 10.147, 21.946], [8.678, 6.665, 19.643], [2.222, 10.147, 23.337], [8.768, 8.396, 23.703], [4.661, 8.404, 20.166], [5.993, 8.342, 18.572], [3.517, 1.396, 23.709], [3.482, 3.142, 21.752], [5.998, 4.958, 18.23], [6.002, 6.647, 21.949], [1.08, 4.893, 23.76], [10.138, 8.397, 22.233], [4.893, 4.893, 22.236], [2.406, 7.57, 17.299], [6.557, 5.201, 16.112], [9.907, 8.433, 20.04], [8.724, 10.147, 21.746], [4.793, 6.651, 18.21], [4.526, 1.433, 19.944], [6.328, 8.395, 23.763], [1.824, 2.944, 18.108], [7.104, 9.932, 18.059], [1.075, 1.399, 23.762], [4.492, 9.741, 18.08], [0.68, 8.549, 18.293], [7.357, 1.386, 19.745], [3.521, 4.895, 23.705], [8.767, 1.391, 23.706], [0.924, 6.766, 15.21], [7.395, 6.765, 17.957], [3.601, 1.334, 16.584], [9.824, 2.916, 18.21], [8.533, 8.295, 15.937], [3.12, 9.73, 16.214], [3.382, 6.287, 14.928], [10.218, 6.721, 18.162], [4.618, 4.863, 20.109], [2.69, 7.658, 12.314], [5.562, 5.166, 13.73], [8.305, 9.139, 12.315], [8.325, 6.352, 16.065], [9.657, 9.762, 15.322], [0.624, 1.142, 13.488], [4.423, 3.559, 17.918], [5.001, 0.957, 13.604], [4.82, 9.149, 14.98], [7.989, 3.214, 15.752], [5.768, 1.292, 17.959], [9.865, 9.046, 13.499], [1.714, 6.369, 13.383]]}, "run_times": ["melt and quench of 2 cells with the learned potential PET-MAD, 64 runs (166 atoms): 3,130 to 5,239 s each on 4 vCPUs (AMD EPYC, Intel Xeon).", "r²SCAN relaxation in VASP, 128 runs (166 atoms): 823 to 12,157 s each on 16 vCPUs (AMD EPYC, Intel Xeon).", "HSE06 single point in VASP, 4 runs (166 atoms): 1,653 to 2,322 s each on 16 vCPUs (AMD EPYC, Intel Xeon)."]}